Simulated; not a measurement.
{"formula": "ZnCo3O7", "space_group": "R-3", "property": "altermagnetism and spin splitting", "method": {"name": "r²SCAN+U (U = 2.3 eV on Co)", "program": "dft", "known_error": "Its classing of a given order agreed with a second analysis for all 137 antiferromagnets in our tests, so it is as sure as the calculated order and structure."}, "notes": ["These values belong to the calculated collinear order, which may well not be the real one, and another order would have others.", "The remaining notes are on the crystal's structure and ground state.", "In our tests on oxides, the gap in r²SCAN with a U missed measured ones by 0.5 eV on average, and was about as often too wide as too narrow.", "r²SCAN+U can choose the wrong magnetic order, or give one to a crystal that really has none."], "caution": "The crystal's structure or ground state is in some doubt; see the notes after the results.", "structure": {"cell": {"a": 7.416, "c": 14.065}, "sites": [["Zn", "6c", 0, 0, 0.1285], ["Co", "18f", 0.0469, 0.242, 0.664], ["O", "6c", 0, 0, 0.2673], ["O", "18f", 0.0493, 0.2398, 0.4009], ["O", "18f", 0.0554, 0.2615, 0.9288]], "relaxed_in": "r²SCAN+U (U = 2.3 eV on Co)", "starting_structure": "a guess, made by putting other elements into another crystal's structure, and relaxing or resizing it with learned potentials"}, "values": {"is_altermagnet": false, "largest_spin_moment_within_a_sphere_μB": 0.93}, "ground_state": {"method": "r²SCAN+U", "program": "dft", "energy_above_hull_meV_per_atom": 168, "magnetic_order": "antiferromagnetic"}, "notes_on_the_results": {"notes": ["In the calculated order, spins are opposed in 5/9 of the Co–Co pairs at 2.78 Å and in 2/3 at 2.85 Å. The real crystal's pattern can be another.", "It isn't an altermagnet, since an inversion takes one spin's atoms to the other's, which makes the two spins' bands the same at every k-point. None of the orders that were searched is one.", "The remaining notes are on the crystal's structure and ground state.", "In its magnetic order, a distortion strains the crystal by up to 0.3% and shifts atoms by up to 0.02 Å, which is averaged out in the structure that is given."]}}